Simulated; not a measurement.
{"material": "CrP₂ on AlGaAs₂(001)", "family": "metallic compounds on III–V and II–VI semiconductors", "design": {"semiconductor": "AlGaAs2", "face": "(001)", "contact": "CrP2"}, "name": "CrP₂ on AlGaAs₂(001)", "semiconductor": "AlGaAs2", "semiconductor_face": "(001)", "contact": "CrP2", "contact_structure": "relaxed from COD 2107004", "contact_space_group": "C2/m", "spin": "none, so any magnetic order is left out", "terminating_element": null, "segregated_element": null, "method": "Periodic cells of alternating semiconductor and contact, each with two interfaces and its own orientation of the contact, which takes the strain. The learned potential PET-MAD chose each cell's endings and arrangement. Our DFT code then relaxed all but the semiconductor's middle in r²SCAN (PAW, 480 eV). A barrier joins r²SCAN's Fermi level to the bulk's HSE06 band edges through the electrostatic potential in that middle, with spin–orbit coupling in the valence edge. It and the interface energy are means of the cell's two interfaces. The interface energy is against the bulk semiconductor and the strained contact, whose strain energy is the learned potential's, at the chemical potentials given, which are in the middle of any range that is left free, and against the pure element for any added atoms. That with no reservoir has each cell at the potentials that favour it least, of those that the two crystals allow with the difference between the two mixed elements held as given. A relaxation has settled once its forces are under 0.12 eV/Å and the next step promises under 0.03 eV, or once they are under 0.35 eV/Å and two steps have gained under 0.03 eV.", "check_against_measurements": {"summary": "This method failed its comparison with measurements on such contacts. Against 47 published barriers of cleanly laid contacts on III–V crystals, nearly all pure metals and two on an antimony-covered face, it was 0.30 eV off (root mean square), and 0.19 eV too low on average. The difference between two contacts on one crystal was 0.22 eV off, which is worse than the 0.17 eV of predicting none, though the difference between two semiconductors under one metal did beat that. These compounds, the ordered alloys and interface energies are unchecked. So these values are this method's, and aren't known to be a real contact's.", "properties": {}}, "notes": ["arsenic's chemical potential is against its layers as r²SCAN relaxed them, which lie much further apart than in grey arsenic", "every interface is clean and at 0 K; the search lets the outer 3 to 4 Å of each crystal mix, which for a reactive metal can take up most or all of the contact, as that may be only 11 Å thick", "the search is short and can miss the lowest arrangement, and the barriers have no image lowering or band bending", "the k-mesh is shifted to leave out the zone's centre, so states at a band's very edge aren't sampled; a negative barrier means that the Fermi level lies in the band, and its size is rough", "VASP supplied the band edges' small steps from the k-mesh to the true extrema, and the spin–orbit shift", "the two mixed elements' chemical potentials differ as the energies of formation of AlAs and GaAs do, or as nearly as the contact allows", "AlGaAs₂ is an ordered crystal, which stands for the alloy with equal parts", "a parent compound's calculated gap is 0.2 to 0.4 eV too narrow, so this crystal's is probably narrower than the real alloy's"], "caution": "Some of these results are doubtful; see the notes after them.", "electron_barrier_eV": 1.2, "hole_barrier_eV": 0.54, "hse06_band_gap_eV": 1.74, "interface_energy_J_per_m2": 1.27, "interface_energy_with_no_reservoir_J_per_m2": 1.54, "values_are": "means over the cells", "cells_without_a_result": 0, "barrier_standard_error_eV": 0.08, "barrier_standard_error_is": "from the 0.14 eV by which such a contact's cells usually scatter", "chemical_potentials_against_the_elements_eV": {"Al": -0.79, "Ga": -0.45, "As": -0.45, "Cr": -0.66, "P": -0.33}, "cells": [{"contact_face": "(001)", "contact_strains_percent": [0.1, -1.2], "area_angstrom2": 96.7, "formula": "Al30As48Cr32Ga24P64", "electron_barrier_eV": 1.23, "hole_barrier_eV": 0.51, "interface_energy_J_per_m2": 1.26, "rough_electron_barriers_at_the_semiconductors_upper_and_lower_faces_from_the_field_in_its_middle_eV": [1.34, 1.12], "k_mesh": [4, 2, 1], "largest_force_eV_per_angstrom": 0.112, "relaxation_settled": true, "thickest_mixed_layer_angstrom": 0.0, "contact_atoms": 96, "contact_atoms_over_3.6_angstrom_from_the_semiconductors": 75, "structure_from_the_learned_potential": {"lattice_angstrom": [[8.029, 0.0, 0.0], [0.0, 12.044, 0.0], [3.719, 0.704, 37.422]], "species": ["P", "P", "P", "P", "P", "P", "P", "P", "Cr", "Cr", "Cr", "Cr", "Cr", "Cr", "Cr", "Cr", "P", "P", "P", "P", "P", "P", "P", "P", "Al", "Al", "Al", "Al", "Al", "Al", "As", "As", "As", "As", "As", "As", "Ga", "Ga", "Ga", "Ga", "Ga", "Ga", "As", "As", "As", "As", "As", "As", "Al", "Al", "Al", "Al", "Al", "Al", "As", "As", "As", "As", "As", "As", "Ga", "Ga", "Ga", "Ga", "Ga", "Ga", "As", "As", "As", "As", "As", "As", "Al", "Al", "Al", "Al", "Al", "Al", "As", "As", "As", "As", "As", "As", "Ga", "Ga", "Ga", "Ga", "Ga", "Ga", "As", "As", "As", "As", "As", "As", "Al", "Al", "Al", "Al", "Al", "Al", "As", "As", "As", "As", "As", "As", "Ga", "Ga", "Ga", "Ga", "Ga", "Ga", "As", "As", "As", "As", "As", "As", "Al", "Al", "Al", "Al", "Al", "Al", "P", "P", "P", "P", "P", "P", "P", "P", "Cr", "Cr", "Cr", "Cr", "Cr", "Cr", "Cr", "Cr", "P", "P", "P", "P", "P", "P", "P", "P", "P", "P", "P", "P", "P", "P", "P", "P", "Cr", "Cr", "Cr", "Cr", "Cr", "Cr", "Cr", "Cr", "P", "P", "P", "P", "P", "P", "P", "P", "P", "P", "P", "P", "P", "P", "P", "P", "Cr", "Cr", "Cr", "Cr", "Cr", "Cr", "Cr", "Cr", "P", "P", "P", "P", "P", "P", "P", "P"], "cartesian_positions_angstrom": [[0.756, 4.578, -13.664], [0.772, 1.504, -13.638], [0.745, 7.63, -13.574], [4.774, 6.065, -13.523], [4.766, 2.975, -13.515], [4.786, 9.137, -13.505], [0.768, 10.536, -13.494], [4.736, 0.035, -13.432], [2.461, 9.035, -13.091], [2.407, 0.037, -13.097], [6.483, 10.628, -13.068], [6.505, 7.538, -13.054], [2.366, 3.081, -13.029], [6.557, 1.535, -13.024], [6.59, 4.521, -12.99], [2.4, 6.065, -12.904], [0.032, 2.999, -11.862], [8.023, 6.155, -11.845], [7.094, 11.98, -11.269], [3.153, 4.263, -11.218], [3.123, 7.92, -11.22], [1.402, 12.028, -11.025], [5.461, 7.901, -10.974], [5.415, 4.252, -10.935], [1.968, 2.151, -10.141], [6.095, 2.062, -10.086], [2.103, 9.974, -10.047], [6.107, 10.018, -10.022], [2.077, 6.068, -9.996], [5.856, 6.081, -9.545], [4.007, 1.944, -8.665], [4.075, 10.14, -8.584], [0.076, 9.895, -8.586], [0.024, 2.092, -8.551], [0.044, 6.011, -8.49], [3.854, 6.048, -8.254], [0.034, 12.033, -7.205], [4.004, 0.05, -7.12], [3.991, 3.917, -7.107], [4.01, 8.135, -7.061], [0.022, 8.005, -7.061], [-0.001, 4.009, -7.055], [6.048, -0.0, -5.719], [6.0, 4.005, -5.667], [6.031, 8.04, -5.659], [2.001, -0.001, -5.692], [2.007, 3.989, -5.646], [2.011, 8.056, -5.634], [6.022, 10.037, -4.256], [6.022, 2.007, -4.256], [6.022, 6.022, -4.256], [2.007, 10.037, -4.256], [2.007, 2.007, -4.256], [2.007, 6.022, -4.256], [0.0, 10.037, -2.844], [0.0, 2.007, -2.844], [0.0, 6.022, -2.844], [4.015, 10.037, -2.844], [4.015, 2.007, -2.844], [4.015, 6.022, -2.844], [0.0, 0.0, -1.422], [8.029, 4.015, -1.422], [8.029, 8.029, -1.422], [4.015, 12.044, -1.422], [4.015, 4.015, -1.422], [4.015, 8.029, -1.422], [6.022, 0.0, 0.0], [6.022, 4.015, 0.0], [6.022, 8.029, 0.0], [2.007, 0.0, 0.0], [2.007, 4.015, 0.0], [2.007, 8.029, 0.0], [6.022, 10.037, 1.411], [6.022, 2.007, 1.411], [6.022, 6.022, 1.411], [2.007, 10.037, 1.411], [2.007, 2.007, 1.411], [2.007, 6.022, 1.411], [0.0, 10.037, 2.822], [0.0, 2.007, 2.822], [0.0, 6.022, 2.822], [4.015, 10.037, 2.822], [4.015, 2.007, 2.822], [4.015, 6.022, 2.822], [0.0, 0.0, 4.245], [8.029, 4.015, 4.245], [8.029, 8.029, 4.245], [4.015, 12.044, 4.245], [4.015, 4.015, 4.245], [4.015, 8.029, 4.245], [6.023, -0.003, 5.668], [6.022, 4.028, 5.669], [6.023, 8.019, 5.668], [2.008, -0.004, 5.668], [2.009, 4.019, 5.668], [2.008, 8.01, 5.669], [6.034, 2.017, 7.07], [2.02, 10.02, 7.071], [6.014, 10.025, 7.078], [2.0, 2.012, 7.078], [6.013, 6.025, 7.111], [1.998, 6.012, 7.111], [4.022, 2.015, 8.452], [0.006, 10.016, 8.452], [4.014, 10.011, 8.496], [8.029, 2.02, 8.495], [8.019, 5.987, 8.529], [4.004, 6.044, 8.53], [0.03, 12.023, 9.871], [4.044, 0.008, 9.872], [4.009, 4.0, 9.907], [8.024, 8.03, 9.906], [4.003, 8.045, 10.011], [8.017, 3.986, 10.01], [2.039, 0.038, 11.26], [6.056, 11.981, 11.259], [2.053, 4.011, 11.365], [6.068, 8.007, 11.366], [5.945, 3.937, 11.407], [1.929, 8.084, 11.408], [6.017, 1.854, 12.777], [2.006, 10.166, 12.778], [2.018, 6.047, 12.805], [6.034, 5.971, 12.806], [6.092, 10.047, 12.81], [2.074, 1.972, 12.811], [4.031, 9.916, 14.047], [0.014, 2.104, 14.048], [0.058, 10.867, 14.074], [4.068, 1.156, 14.073], [4.04, 6.509, 14.071], [0.026, 5.513, 14.074], [2.923, 3.713, 14.75], [6.944, 8.302, 14.749], [0.416, 3.766, 15.775], [4.429, 8.255, 15.774], [0.349, 0.692, 15.852], [4.359, 11.329, 15.852], [4.302, 5.232, 15.964], [0.288, 6.791, 15.968], [0.287, 9.734, 16.022], [4.296, 2.288, 16.022], [2.06, 8.267, 16.367], [6.074, 3.753, 16.362], [6.075, 0.748, 16.38], [2.06, 11.268, 16.384], [2.033, 2.196, 16.484], [2.047, 5.297, 16.487], [6.063, 6.723, 16.485], [6.048, 9.822, 16.48], [7.804, 8.256, 17.757], [3.777, 9.776, 17.597], [7.787, 11.296, 17.658], [3.772, 0.726, 17.658], [7.792, 2.247, 17.595], [3.789, 3.769, 17.754], [7.791, 5.232, 17.628], [3.776, 6.791, 17.626], [5.509, 8.27, 18.324], [1.523, 9.765, 18.346], [5.506, 11.296, 18.338], [1.488, 0.726, 18.35], [5.541, 2.254, 18.332], [1.494, 3.752, 18.337], [5.524, 5.245, 18.354], [1.508, 6.776, 18.366], [2.198, 8.272, 19.958], [6.201, 9.787, 19.936], [2.181, 11.271, 19.947], [6.202, 0.749, 19.938], [2.18, 2.234, 19.943], [6.218, 3.746, 19.946], [2.182, 5.269, 19.956], [6.199, 6.754, 19.948], [4.329, 8.282, 20.356], [0.308, 9.774, 20.37], [4.314, 11.278, 20.353], [0.301, 0.741, 20.375], [4.32, 2.237, 20.342], [0.315, 3.748, 20.368], [4.322, 5.258, 20.358], [0.301, 6.762, 20.373], [0.991, 8.263, 21.975], [5.011, 9.782, 21.933], [0.991, 11.285, 21.963], [5.007, 0.734, 21.924], [0.999, 2.251, 21.982], [5.003, 3.742, 21.935], [0.991, 5.255, 21.997], [5.017, 6.777, 21.965], [6.764, 8.255, 22.681], [2.738, 9.794, 22.688], [6.764, 11.274, 22.676], [2.728, 0.725, 22.648], [6.766, 2.268, 22.694], [2.723, 3.742, 22.612], [6.758, 5.264, 22.704], [2.714, 6.759, 22.619]]}, "structure_relaxed_in_r2scan": {"lattice_angstrom": [[8.029, 0.0, 0.0], [0.0, 12.044, 0.0], [3.765, 0.701, 37.462]], "species": ["P", "P", "P", "P", "P", "P", "P", "P", "Cr", "Cr", "Cr", "Cr", "Cr", "Cr", "Cr", "Cr", "P", "P", "P", "P", "P", "P", "P", "P", "Al", "Al", "Al", "Al", "Al", "Al", "As", "As", "As", "As", "As", "As", "Ga", "Ga", "Ga", "Ga", "Ga", "Ga", "As", "As", "As", "As", "As", "As", "Al", "Al", "Al", "Al", "Al", "Al", "As", "As", "As", "As", "As", "As", "Ga", "Ga", "Ga", "Ga", "Ga", "Ga", "As", "As", "As", "As", "As", "As", "Al", "Al", "Al", "Al", "Al", "Al", "As", "As", "As", "As", "As", "As", "Ga", "Ga", "Ga", "Ga", "Ga", "Ga", "As", "As", "As", "As", "As", "As", "Al", "Al", "Al", "Al", "Al", "Al", "As", "As", "As", "As", "As", "As", "Ga", "Ga", "Ga", "Ga", "Ga", "Ga", "As", "As", "As", "As", "As", "As", "Al", "Al", "Al", "Al", "Al", "Al", "P", "P", "P", "P", "P", "P", "P", "P", "Cr", "Cr", "Cr", "Cr", "Cr", "Cr", "Cr", "Cr", "P", "P", "P", "P", "P", "P", "P", "P", "P", "P", "P", "P", "P", "P", "P", "P", "Cr", "Cr", "Cr", "Cr", "Cr", "Cr", "Cr", "Cr", "P", "P", "P", "P", "P", "P", "P", "P", "P", "P", "P", "P", "P", "P", "P", "P", "Cr", "Cr", "Cr", "Cr", "Cr", "Cr", "Cr", "Cr", "P", "P", "P", "P", "P", "P", "P", "P"], "cartesian_positions_angstrom": [[0.746, 4.574, -13.669], [0.748, 1.533, -13.651], [0.728, 7.581, -13.595], [4.744, 6.041, -13.549], [4.74, 2.989, -13.569], [4.759, 9.107, -13.573], [0.74, 10.524, -13.516], [4.718, 0.081, -13.473], [2.444, 9.014, -13.132], [2.37, 0.043, -13.152], [6.462, 10.644, -13.11], [6.457, 7.524, -13.076], [2.363, 3.093, -13.038], [6.536, 1.557, -13.032], [6.566, 4.516, -12.995], [2.396, 6.045, -12.911], [0.019, 2.988, -11.904], [8.018, 6.174, -11.871], [7.064, 11.979, -11.294], [3.14, 4.257, -11.221], [3.114, 7.934, -11.225], [1.477, 12.06, -11.07], [5.453, 7.914, -10.994], [5.389, 4.23, -10.959], [1.997, 2.174, -10.126], [6.088, 2.059, -10.069], [2.11, 9.978, -10.054], [6.09, 10.029, -10.025], [2.087, 6.086, -9.993], [5.867, 6.072, -9.578], [4.022, 1.944, -8.633], [4.075, 10.126, -8.564], [0.078, 9.916, -8.596], [0.04, 2.086, -8.554], [0.054, 5.996, -8.504], [3.866, 6.045, -8.257], [0.042, 12.035, -7.198], [4.005, 0.04, -7.102], [3.998, 3.918, -7.093], [4.008, 8.128, -7.049], [0.018, 8.006, -7.074], [0.003, 4.004, -7.05], [6.053, -0.001, -5.722], [6.006, 4.007, -5.67], [6.032, 8.038, -5.667], [2.0, -0.003, -5.69], [2.01, 3.988, -5.65], [2.003, 8.056, -5.644], [6.022, 10.037, -4.256], [6.022, 2.007, -4.256], [6.022, 6.022, -4.256], [2.007, 10.037, -4.256], [2.007, 2.007, -4.256], [2.007, 6.022, -4.256], [0.0, 10.037, -2.844], [0.0, 2.007, -2.844], [0.0, 6.022, -2.844], [4.015, 10.037, -2.844], [4.015, 2.007, -2.844], [4.015, 6.022, -2.844], [0.0, 0.0, -1.422], [8.029, 4.015, -1.422], [8.029, 8.029, -1.422], [4.015, 12.044, -1.422], [4.015, 4.015, -1.422], [4.015, 8.029, -1.422], [6.022, 0.0, 0.0], [6.022, 4.015, 0.0], [6.022, 8.029, 0.0], [2.007, 0.0, 0.0], [2.007, 4.015, 0.0], [2.007, 8.029, 0.0], [6.022, 10.037, 1.411], [6.022, 2.007, 1.411], [6.022, 6.022, 1.411], [2.007, 10.037, 1.411], [2.007, 2.007, 1.411], [2.007, 6.022, 1.411], [0.0, 10.037, 2.822], [0.0, 2.007, 2.822], [0.0, 6.022, 2.822], [4.015, 10.037, 2.822], [4.015, 2.007, 2.822], [4.015, 6.022, 2.822], [0.0, 0.0, 4.245], [8.029, 4.015, 4.245], [8.029, 8.029, 4.245], [4.015, 12.044, 4.245], [4.015, 4.015, 4.245], [4.015, 8.029, 4.245], [6.022, -0.002, 5.662], [6.022, 4.028, 5.662], [6.022, 8.022, 5.661], [2.007, -0.003, 5.662], [2.007, 4.016, 5.661], [2.007, 8.01, 5.663], [6.035, 2.015, 7.062], [2.019, 10.022, 7.062], [6.014, 10.027, 7.072], [2.0, 2.01, 7.073], [6.014, 6.028, 7.099], [2.0, 6.009, 7.099], [4.024, 2.01, 8.45], [0.008, 10.023, 8.448], [4.012, 10.015, 8.493], [8.026, 2.019, 8.495], [8.019, 5.991, 8.519], [4.005, 6.042, 8.519], [0.023, 12.024, 9.862], [4.038, 0.008, 9.862], [4.018, 3.998, 9.881], [8.031, 8.035, 9.879], [4.0, 8.041, 9.982], [8.013, 3.991, 9.984], [2.033, 0.057, 11.257], [6.048, 11.971, 11.259], [2.052, 4.016, 11.33], [6.067, 8.012, 11.33], [5.947, 3.945, 11.393], [1.933, 8.086, 11.389], [6.038, 1.862, 12.752], [2.03, 10.165, 12.75], [2.071, 6.045, 12.766], [6.086, 5.986, 12.772], [6.119, 10.019, 12.792], [2.098, 2.006, 12.791], [4.039, 9.908, 14.036], [0.018, 2.115, 14.036], [0.086, 10.801, 14.065], [4.091, 1.22, 14.064], [4.083, 6.494, 14.047], [0.076, 5.54, 14.048], [2.967, 3.7, 14.753], [6.994, 8.32, 14.753], [0.37, 3.765, 15.765], [4.378, 8.26, 15.767], [0.327, 0.703, 15.856], [4.336, 11.316, 15.859], [4.29, 5.228, 15.966], [0.276, 6.794, 15.978], [0.265, 9.728, 16.069], [4.273, 2.291, 16.065], [2.054, 8.254, 16.47], [6.068, 3.778, 16.464], [6.058, 0.718, 16.452], [2.038, 11.298, 16.444], [1.997, 2.217, 16.495], [2.035, 5.27, 16.513], [6.047, 6.752, 16.51], [6.013, 9.797, 16.509], [7.785, 8.235, 17.788], [3.787, 9.787, 17.649], [7.775, 11.296, 17.679], [3.755, 0.722, 17.676], [7.811, 2.232, 17.653], [3.77, 3.79, 17.781], [7.794, 5.247, 17.64], [3.78, 6.767, 17.645], [5.499, 8.267, 18.33], [1.533, 9.757, 18.362], [5.494, 11.29, 18.356], [1.474, 0.731, 18.369], [5.555, 2.261, 18.338], [1.485, 3.751, 18.336], [5.526, 5.234, 18.369], [1.511, 6.786, 18.379], [2.198, 8.269, 19.982], [6.194, 9.782, 19.965], [2.165, 11.277, 19.976], [6.185, 0.742, 19.956], [2.186, 2.24, 19.961], [6.221, 3.75, 19.968], [2.18, 5.264, 19.974], [6.197, 6.753, 19.968], [4.335, 8.27, 20.384], [0.324, 9.769, 20.413], [4.311, 11.272, 20.396], [0.296, 0.749, 20.414], [4.346, 2.246, 20.374], [0.323, 3.751, 20.38], [4.335, 5.26, 20.376], [0.314, 6.755, 20.384], [1.001, 8.239, 21.994], [5.02, 9.767, 21.969], [0.994, 11.294, 22.013], [5.024, 0.735, 21.961], [1.011, 2.271, 22.009], [5.024, 3.752, 21.961], [1.006, 5.247, 22.018], [5.034, 6.766, 21.998], [6.761, 8.21, 22.685], [2.742, 9.751, 22.704], [6.752, 11.255, 22.654], [2.736, 0.775, 22.654], [6.761, 2.299, 22.686], [2.744, 3.767, 22.639], [6.748, 5.273, 22.702], [2.726, 6.733, 22.65]]}}, {"contact_face": "(10-1)", "contact_strains_percent": [4.1, 0.1], "area_angstrom2": 96.7, "formula": "Al24As48Cr32Ga30P64", "electron_barrier_eV": 1.21, "hole_barrier_eV": 0.53, "interface_energy_J_per_m2": 1.34, "rough_electron_barriers_at_the_semiconductors_upper_and_lower_faces_from_the_field_in_its_middle_eV": [1.3, 1.11], "k_mesh": [4, 2, 1], "largest_force_eV_per_angstrom": 0.101, "relaxation_settled": true, "thickest_mixed_layer_angstrom": 0.0, "contact_atoms": 96, "contact_atoms_over_3.6_angstrom_from_the_semiconductors": 76, "structure_from_the_learned_potential": {"lattice_angstrom": [[8.029, 0.0, 0.0], [0.0, 12.044, 0.0], [3.561, -4.034, 38.467]], "species": ["P", "P", "P", "P", "P", "P", "P", "P", "P", "P", "P", "P", "Cr", "Cr", "Cr", "Cr", "Cr", "Cr", "Cr", "Cr", "P", "P", "P", "P", "P", "P", "P", "P", "Ga", "Ga", "Ga", "Ga", "Ga", "Ga", "As", "As", "As", "As", "As", "As", "Al", "Al", "Al", "Al", "Al", "Al", "As", "As", "As", "As", "As", "As", "Ga", "Ga", "Ga", "Ga", "Ga", "Ga", "As", "As", "As", "As", "As", "As", "Al", "Al", "Al", "Al", "Al", "Al", "As", "As", "As", "As", "As", "As", "Ga", "Ga", "Ga", "Ga", "Ga", "Ga", "As", "As", "As", "As", "As", "As", "Al", "Al", "Al", "Al", "Al", "Al", "As", "As", "As", "As", "As", "As", "Ga", "Ga", "Ga", "Ga", "Ga", "Ga", "As", "As", "As", "As", "As", "As", "Al", "Al", "Al", "Al", "Al", "Al", "As", "As", "As", "As", "As", "As", "Ga", "Ga", "Ga", "Ga", "Ga", "Ga", "P", "P", "P", "P", "P", "P", "P", "P", "Cr", "Cr", "Cr", "Cr", "Cr", "Cr", "Cr", "Cr", "P", "P", "P", "P", "P", "P", "P", "P", "P", "P", "P", "P", "P", "P", "P", "P", "Cr", "Cr", "Cr", "Cr", "Cr", "Cr", "Cr", "Cr", "P", "P", "P", "P", "P", "P", "P", "P", "P", "P", "P", "P", "P", "P", "P", "P", "Cr", "Cr", "Cr", "Cr", "Cr", "Cr", "Cr", "Cr", "P", "P", "P", "P"], "cartesian_positions_angstrom": [[2.822, 8.037, -17.789], [2.82, 2.015, -17.737], [2.81, 5.035, -17.747], [2.81, 11.037, -17.746], [0.749, 6.531, -17.143], [0.749, 9.538, -17.143], [0.758, 0.496, -17.11], [0.758, 3.528, -17.11], [5.313, 6.549, -16.318], [5.314, 9.522, -16.316], [5.317, 0.497, -16.285], [5.317, 3.531, -16.287], [7.162, 8.036, -16.2], [7.169, 2.014, -16.154], [7.164, 11.029, -16.161], [7.164, 5.043, -16.162], [1.803, 8.037, -15.697], [1.826, 2.014, -15.625], [1.831, 5.061, -15.615], [1.832, 11.011, -15.614], [3.491, 3.564, -14.923], [3.491, 0.456, -14.92], [3.503, 6.57, -14.922], [3.504, 9.494, -14.922], [0.23, 3.542, -14.647], [0.23, 0.485, -14.646], [0.231, 6.556, -14.649], [0.232, 9.515, -14.648], [3.897, 8.036, -13.017], [0.01, 8.039, -12.768], [4.026, 3.252, -12.613], [4.024, 0.79, -12.609], [0.038, 3.258, -12.325], [0.035, 0.79, -12.322], [5.922, 8.037, -11.537], [2.034, 8.038, -11.391], [5.979, 0.014, -11.348], [5.98, 4.013, -11.341], [2.09, 0.042, -11.268], [2.094, 3.987, -11.262], [5.989, 10.022, -10.017], [5.987, 6.054, -10.014], [2.033, 10.049, -9.95], [2.033, 6.028, -9.947], [5.997, 2.011, -9.881], [2.053, 2.012, -9.806], [8.01, 10.027, -8.582], [8.009, 6.04, -8.581], [4.029, 10.026, -8.524], [4.028, 6.042, -8.522], [8.02, 2.011, -8.487], [4.043, 2.01, -8.415], [8.025, 8.034, -7.128], [8.021, 4.035, -7.11], [8.021, 12.03, -7.11], [4.021, 8.034, -7.089], [4.026, 4.04, -7.067], [4.026, 12.025, -7.067], [6.034, -0.013, -5.656], [6.034, 4.028, -5.656], [6.032, 8.03, -5.674], [2.0, -0.013, -5.671], [2.0, 4.028, -5.671], [2.0, 8.03, -5.682], [6.022, 10.037, -4.256], [6.022, 2.007, -4.256], [6.022, 6.022, -4.256], [2.007, 10.037, -4.256], [2.007, 2.007, -4.256], [2.007, 6.022, -4.256], [0.0, 10.037, -2.844], [0.0, 2.007, -2.844], [0.0, 6.022, -2.844], [4.015, 10.037, -2.844], [4.015, 2.007, -2.844], [4.015, 6.022, -2.844], [0.0, 0.0, -1.422], [8.029, 4.015, -1.422], [8.029, 8.029, -1.422], [4.015, 12.044, -1.422], [4.015, 4.015, -1.422], [4.015, 8.029, -1.422], [6.022, 0.0, 0.0], [6.022, 4.015, 0.0], [6.022, 8.029, 0.0], [2.007, 0.0, 0.0], [2.007, 4.015, 0.0], [2.007, 8.029, 0.0], [6.022, 10.037, 1.411], [6.022, 2.007, 1.411], [6.022, 6.022, 1.411], [2.007, 10.037, 1.411], [2.007, 2.007, 1.411], [2.007, 6.022, 1.411], [0.0, 10.037, 2.822], [0.0, 2.007, 2.822], [0.0, 6.022, 2.822], [4.015, 10.037, 2.822], [4.015, 2.007, 2.822], [4.015, 6.022, 2.822], [0.0, 0.0, 4.245], [8.029, 4.015, 4.245], [8.029, 8.029, 4.245], [4.015, 12.044, 4.245], [4.015, 4.015, 4.245], [4.015, 8.029, 4.245], [6.039, -0.036, 5.713], [6.032, 4.011, 5.664], [6.039, 8.056, 5.713], [1.998, -0.038, 5.655], [1.996, 4.012, 5.608], [1.998, 8.063, 5.655], [1.966, 6.022, 6.989], [1.966, 2.002, 6.99], [6.05, 2.005, 7.088], [6.049, 6.016, 7.088], [1.996, 10.034, 7.143], [6.087, 10.032, 7.234], [3.978, 5.992, 8.357], [3.98, 2.022, 8.357], [8.052, 5.984, 8.495], [8.052, 2.023, 8.498], [4.016, 10.028, 8.585], [0.073, 10.026, 8.739], [3.291, 4.006, 9.594], [3.322, 0.103, 9.719], [3.319, 7.91, 9.722], [0.778, 4.003, 9.737], [0.796, 7.878, 9.865], [0.799, 0.128, 9.869], [4.008, 4.004, 11.86], [4.02, 7.081, 11.899], [4.023, 0.927, 11.899], [4.051, 10.026, 12.025], [0.75, 4.006, 12.13], [0.738, 7.103, 12.171], [0.736, 0.907, 12.174], [0.733, 10.024, 12.366], [2.422, 2.463, 12.857], [2.422, 5.548, 12.858], [2.422, 11.493, 12.936], [2.421, 8.564, 12.938], [5.104, 5.526, 13.38], [5.105, 2.484, 13.38], [5.116, 8.531, 13.468], [5.116, 11.522, 13.467], [6.952, 4.002, 13.504], [6.957, 7.033, 13.552], [6.957, 0.97, 13.555], [6.937, 10.023, 13.663], [3.487, 4.004, 14.336], [3.491, 0.986, 14.379], [3.491, 7.023, 14.38], [3.51, 10.028, 14.43], [1.429, 2.497, 14.988], [1.429, 5.512, 14.988], [1.433, 11.534, 15.045], [1.434, 8.518, 15.044], [6.051, 8.508, 15.553], [6.052, 11.543, 15.553], [6.055, 2.504, 15.479], [6.055, 5.505, 15.478], [7.791, 10.025, 15.986], [7.799, 0.996, 15.939], [7.798, 4.003, 15.911], [7.799, 7.01, 15.938], [2.576, 10.026, 16.609], [2.575, 0.996, 16.584], [2.579, 4.004, 16.552], [2.575, 7.013, 16.584], [4.338, 11.532, 16.999], [4.352, 2.496, 16.948], [4.352, 5.508, 16.947], [4.338, 8.516, 16.999], [0.9, 11.534, 17.538], [0.902, 2.5, 17.501], [0.902, 5.506, 17.501], [0.9, 8.515, 17.538], [6.902, 10.025, 18.227], [6.906, 0.996, 18.21], [6.906, 4.003, 18.187], [6.907, 7.009, 18.21], [3.456, 10.026, 18.779], [3.455, 1.001, 18.758], [3.462, 4.004, 18.723], [3.455, 7.007, 18.758], [5.228, 11.535, 19.157], [5.229, 2.499, 19.124], [5.229, 5.507, 19.123], [5.228, 8.515, 19.157], [0.007, 11.535, 19.798], [0.008, 2.5, 19.774], [0.008, 5.506, 19.774], [0.007, 8.514, 19.798], [1.749, 0.991, 20.219], [1.757, 4.001, 20.182], [1.749, 7.01, 20.22], [1.746, 10.022, 20.233]]}, "structure_relaxed_in_r2scan": {"lattice_angstrom": [[8.029, 0.0, 0.0], [0.0, 12.044, 0.0], [3.587, -4.03, 38.495]], "species": ["P", "P", "P", "P", "P", "P", "P", "P", "P", "P", "P", "P", "Cr", "Cr", "Cr", "Cr", "Cr", "Cr", "Cr", "Cr", "P", "P", "P", "P", "P", "P", "P", "P", "Ga", "Ga", "Ga", "Ga", "Ga", "Ga", "As", "As", "As", "As", "As", "As", "Al", "Al", "Al", "Al", "Al", "Al", "As", "As", "As", "As", "As", "As", "Ga", "Ga", "Ga", "Ga", "Ga", "Ga", "As", "As", "As", "As", "As", "As", "Al", "Al", "Al", "Al", "Al", "Al", "As", "As", "As", "As", "As", "As", "Ga", "Ga", "Ga", "Ga", "Ga", "Ga", "As", "As", "As", "As", "As", "As", "Al", "Al", "Al", "Al", "Al", "Al", "As", "As", "As", "As", "As", "As", "Ga", "Ga", "Ga", "Ga", "Ga", "Ga", "As", "As", "As", "As", "As", "As", "Al", "Al", "Al", "Al", "Al", "Al", "As", "As", "As", "As", "As", "As", "Ga", "Ga", "Ga", "Ga", "Ga", "Ga", "P", "P", "P", "P", "P", "P", "P", "P", "Cr", "Cr", "Cr", "Cr", "Cr", "Cr", "Cr", "Cr", "P", "P", "P", "P", "P", "P", "P", "P", "P", "P", "P", "P", "P", "P", "P", "P", "Cr", "Cr", "Cr", "Cr", "Cr", "Cr", "Cr", "Cr", "P", "P", "P", "P", "P", "P", "P", "P", "P", "P", "P", "P", "P", "P", "P", "P", "Cr", "Cr", "Cr", "Cr", "Cr", "Cr", "Cr", "Cr", "P", "P", "P", "P"], "cartesian_positions_angstrom": [[2.827, 8.033, -17.77], [2.855, 2.011, -17.743], [2.845, 5.029, -17.741], [2.845, 11.036, -17.741], [0.726, 6.534, -17.147], [0.726, 9.532, -17.147], [0.728, 0.496, -17.154], [0.728, 3.525, -17.154], [5.292, 6.521, -16.345], [5.292, 9.544, -16.345], [5.304, 0.498, -16.338], [5.304, 3.523, -16.338], [7.142, 8.033, -16.167], [7.184, 2.01, -16.184], [7.183, 11.036, -16.184], [7.183, 5.029, -16.184], [1.807, 8.033, -15.643], [1.835, 2.011, -15.652], [1.83, 5.047, -15.624], [1.83, 11.018, -15.624], [3.476, 3.547, -14.923], [3.476, 0.473, -14.923], [3.506, 6.548, -14.897], [3.506, 9.517, -14.896], [0.254, 3.521, -14.664], [0.255, 0.5, -14.664], [0.24, 6.523, -14.631], [0.241, 9.542, -14.63], [3.922, 8.031, -13.019], [0.035, 8.032, -12.754], [4.009, 3.25, -12.616], [4.009, 0.772, -12.616], [0.019, 3.248, -12.33], [0.019, 0.772, -12.33], [5.942, 8.032, -11.524], [2.062, 8.032, -11.385], [5.969, -0.006, -11.35], [5.969, 4.026, -11.349], [2.078, 0.012, -11.295], [2.077, 4.008, -11.295], [5.993, 10.014, -9.996], [5.993, 6.05, -9.995], [2.037, 10.037, -9.937], [2.037, 6.026, -9.937], [5.987, 2.009, -9.894], [2.038, 2.01, -9.842], [8.015, 10.022, -8.573], [8.016, 6.04, -8.573], [4.03, 10.021, -8.515], [4.03, 6.041, -8.515], [8.016, 2.009, -8.499], [4.027, 2.009, -8.434], [8.027, 8.031, -7.118], [8.02, 4.029, -7.111], [8.02, 12.033, -7.111], [4.02, 8.031, -7.079], [4.023, 4.033, -7.072], [4.023, 12.029, -7.072], [6.031, -0.01, -5.666], [6.031, 4.025, -5.666], [6.032, 8.03, -5.674], [1.998, -0.011, -5.678], [1.998, 4.026, -5.678], [2.0, 8.03, -5.68], [6.022, 10.037, -4.256], [6.022, 2.007, -4.256], [6.022, 6.022, -4.256], [2.007, 10.037, -4.256], [2.007, 2.007, -4.256], [2.007, 6.022, -4.256], [0.0, 10.037, -2.844], [0.0, 2.007, -2.844], [0.0, 6.022, -2.844], [4.015, 10.037, -2.844], [4.015, 2.007, -2.844], [4.015, 6.022, -2.844], [0.0, 0.0, -1.422], [8.029, 4.015, -1.422], [8.029, 8.029, -1.422], [4.015, 12.044, -1.422], [4.015, 4.015, -1.422], [4.015, 8.029, -1.422], [6.022, 0.0, 0.0], [6.022, 4.015, 0.0], [6.022, 8.029, 0.0], [2.007, 0.0, 0.0], [2.007, 4.015, 0.0], [2.007, 8.029, 0.0], [6.022, 10.037, 1.411], [6.022, 2.007, 1.411], [6.022, 6.022, 1.411], [2.007, 10.037, 1.411], [2.007, 2.007, 1.411], [2.007, 6.022, 1.411], [0.0, 10.037, 2.822], [0.0, 2.007, 2.822], [0.0, 6.022, 2.822], [4.015, 10.037, 2.822], [4.015, 2.007, 2.822], [4.015, 6.022, 2.822], [0.0, 0.0, 4.245], [8.029, 4.015, 4.245], [8.029, 8.029, 4.245], [4.015, 12.044, 4.245], [4.015, 4.015, 4.245], [4.015, 8.029, 4.245], [6.035, -0.034, 5.699], [6.028, 4.013, 5.664], [6.035, 8.059, 5.699], [1.999, -0.036, 5.654], [1.999, 4.012, 5.615], [1.999, 8.06, 5.654], [1.968, 6.024, 7.003], [1.968, 2.0, 7.002], [6.054, 1.999, 7.072], [6.054, 6.026, 7.073], [1.981, 10.034, 7.138], [6.072, 10.034, 7.208], [3.998, 6.007, 8.378], [3.998, 2.014, 8.376], [8.041, 5.996, 8.502], [8.041, 2.025, 8.501], [4.016, 10.032, 8.587], [0.037, 10.032, 8.724], [3.272, 4.01, 9.573], [3.274, 0.082, 9.704], [3.274, 7.938, 9.707], [0.782, 4.009, 9.728], [0.762, 7.904, 9.867], [0.762, 0.116, 9.864], [3.944, 4.003, 11.857], [3.991, 7.051, 11.895], [3.99, 0.955, 11.895], [4.028, 10.025, 12.001], [0.756, 4.003, 12.118], [0.73, 7.071, 12.159], [0.731, 0.935, 12.158], [0.709, 10.025, 12.358], [2.411, 2.47, 12.868], [2.41, 5.537, 12.868], [2.413, 11.5, 12.922], [2.414, 8.55, 12.922], [5.091, 5.512, 13.402], [5.09, 2.494, 13.402], [5.12, 8.524, 13.461], [5.12, 11.526, 13.461], [6.968, 4.003, 13.555], [6.975, 7.012, 13.592], [6.976, 0.994, 13.591], [6.956, 10.025, 13.704], [3.503, 4.003, 14.372], [3.508, 0.986, 14.394], [3.508, 7.019, 14.394], [3.545, 10.025, 14.414], [1.383, 2.506, 14.986], [1.383, 5.499, 14.986], [1.426, 11.548, 15.041], [1.426, 8.502, 15.041], [6.04, 8.51, 15.548], [6.04, 11.539, 15.547], [6.036, 2.505, 15.484], [6.036, 5.5, 15.484], [7.801, 10.025, 15.989], [7.806, 0.993, 15.931], [7.798, 4.003, 15.913], [7.806, 7.012, 15.932], [2.565, 10.024, 16.6], [2.565, 0.994, 16.595], [2.564, 4.003, 16.579], [2.565, 7.011, 16.595], [4.34, 11.536, 17.006], [4.353, 2.502, 16.974], [4.353, 5.503, 16.974], [4.34, 8.513, 17.006], [0.914, 11.548, 17.544], [0.923, 2.506, 17.522], [0.923, 5.499, 17.523], [0.914, 8.501, 17.544], [6.888, 10.024, 18.228], [6.902, 0.997, 18.224], [6.895, 4.002, 18.211], [6.901, 7.007, 18.224], [3.475, 10.024, 18.77], [3.471, 0.997, 18.762], [3.469, 4.002, 18.75], [3.471, 7.008, 18.763], [5.254, 11.535, 19.161], [5.252, 2.5, 19.151], [5.252, 5.505, 19.151], [5.254, 8.514, 19.161], [0.015, 11.537, 19.819], [0.016, 2.495, 19.82], [0.016, 5.51, 19.82], [0.015, 8.512, 19.819], [1.786, 0.988, 20.241], [1.782, 4.002, 20.232], [1.786, 7.016, 20.242], [1.776, 10.024, 20.243]]}}, {"contact_face": "(001)", "contact_strains_percent": [6.8, -1.2], "area_angstrom2": 64.5, "formula": "Al20As32Cr20Ga17P42", "electron_barrier_eV": 1.16, "hole_barrier_eV": 0.58, "interface_energy_J_per_m2": 1.21, "k_mesh": [4, 4, 1], "largest_force_eV_per_angstrom": 0.046, "relaxation_settled": true, "thickest_mixed_layer_angstrom": 1.0, "contact_atoms": 62, "contact_atoms_over_3.6_angstrom_from_the_semiconductors": 43, "structure_from_the_learned_potential": {"lattice_angstrom": [[-8.029, 0.0, 0.0], [-4.015, -8.029, 0.0], [-2.839, -3.15, 37.778]], "species": ["P", "P", "P", "P", "P", "Cr", "Cr", "Cr", "Cr", "Cr", "P", "P", "P", "P", "P", "P", "P", "Al", "Al", "Al", "Al", "As", "As", "As", "As", "Ga", "Ga", "Ga", "Ga", "As", "As", "As", "As", "Al", "Al", "Al", "Al", "As", "As", "As", "As", "Ga", "Ga", "Ga", "Ga", "As", "As", "As", "As", "Al", "Al", "Al", "Al", "As", "As", "As", "As", "Ga", "Ga", "Ga", "Ga", "As", "As", "As", "As", "Al", "Al", "Al", "Al", "As", "As", "As", "As", "Ga", "Ga", "Ga", "Ga", "As", "As", "As", "As", "Al", "Al", "Al", "Al", "P", "P", "P", "P", "Ga", "P", "Cr", "Cr", "Cr", "Cr", "Cr", "P", "P", "P", "P", "P", "P", "P", "P", "P", "P", "Cr", "Cr", "Cr", "Cr", "Cr", "P", "P", "P", "P", "P", "P", "P", "P", "P", "P", "Cr", "Cr", "Cr", "Cr", "Cr", "P", "P", "P", "P", "P"], "cartesian_positions_angstrom": [[-5.642, -3.594, -13.919], [-5.642, -0.405, -13.916], [-5.649, -6.799, -13.84], [-9.665, -5.232, -13.836], [-1.621, -2.0, -13.812], [-7.351, -5.198, -13.286], [-11.368, -6.831, -13.285], [-7.29, -1.997, -13.273], [-3.444, -0.31, -13.167], [-3.446, -3.69, -13.167], [-4.895, -2.0, -12.085], [-8.897, -6.744, -12.076], [-4.892, -5.285, -12.076], [-7.873, -3.657, -11.589], [-7.87, -0.338, -11.584], [-2.031, -0.235, -11.133], [-2.034, -3.765, -11.134], [-6.559, -2.003, -10.277], [-9.826, -5.849, -9.998], [-5.806, -6.181, -9.998], [-2.235, -2.0, -9.613], [-7.853, -5.977, -8.564], [-3.838, -6.059, -8.561], [-4.389, -2.003, -8.557], [-8.156, -2.004, -8.388], [-4.033, -0.007, -7.152], [-4.034, -3.999, -7.151], [-7.998, -4.029, -7.055], [-12.012, -8.009, -7.054], [-2.022, -4.019, -5.685], [-5.995, -4.029, -5.649], [-10.009, -8.014, -5.649], [-6.036, -8.024, -5.685], [-10.037, -6.022, -4.256], [-6.022, -6.022, -4.256], [-6.022, -2.007, -4.256], [-2.007, -2.007, -4.256], [-8.029, -6.022, -2.844], [-4.015, -6.022, -2.844], [-4.015, -2.007, -2.844], [-8.029, -2.007, -2.844], [-8.029, -4.015, -1.422], [-4.015, -4.015, -1.422], [-4.015, 0.0, -1.422], [0.0, 0.0, -1.422], [-2.007, -4.015, 0.0], [-6.022, -4.015, 0.0], [-10.037, -8.029, 0.0], [-6.022, -8.029, 0.0], [-10.037, -6.022, 1.411], [-6.022, -6.022, 1.411], [-6.022, -2.007, 1.411], [-2.007, -2.007, 1.411], [-8.029, -6.022, 2.822], [-4.015, -6.022, 2.822], [-4.015, -2.007, 2.822], [-8.029, -2.007, 2.822], [-8.029, -4.015, 4.245], [-4.015, -4.015, 4.245], [-4.015, 0.0, 4.245], [0.0, 0.0, 4.245], [-2.005, -4.009, 5.671], [-6.023, -4.017, 5.673], [-10.039, -8.039, 5.671], [-6.019, -8.04, 5.671], [-10.036, -6.023, 7.066], [-6.017, -6.032, 7.074], [-6.039, -2.014, 7.094], [-2.001, -2.009, 7.1], [-8.029, -6.049, 8.47], [-4.007, -6.014, 8.477], [-4.024, -2.014, 8.495], [-8.033, -2.018, 8.534], [-4.02, -0.01, 9.921], [-8.042, -4.076, 9.924], [-4.011, -4.018, 9.922], [-3.996, -7.995, 9.926], [-6.022, -7.97, 11.315], [-10.046, -4.089, 11.341], [-6.023, -4.052, 11.346], [-10.02, -8.014, 11.383], [-1.814, -2.006, 12.606], [-6.14, -2.035, 12.715], [-6.057, -6.006, 12.844], [-10.125, -6.047, 12.888], [-3.948, -2.042, 13.784], [-8.097, -5.715, 14.164], [-8.029, -1.986, 14.166], [-4.123, -6.425, 14.212], [-2.814, -0.168, 14.813], [-2.95, -3.657, 14.939], [-0.418, -0.275, 15.92], [-8.48, -3.596, 15.934], [-4.307, -5.14, 16.161], [-4.259, -1.994, 16.168], [-8.354, -6.726, 16.206], [-6.04, -0.344, 16.458], [-6.077, -3.55, 16.503], [-2.022, -1.924, 16.664], [-6.069, -6.682, 16.682], [-10.09, -5.232, 16.719], [-7.801, -5.09, 17.785], [-3.788, -6.801, 17.79], [-3.805, -0.349, 17.831], [-7.803, -1.945, 17.722], [-3.812, -3.536, 17.897], [-5.544, -5.11, 18.499], [-9.569, -6.801, 18.502], [-1.507, -0.315, 18.487], [-5.567, -1.947, 18.467], [-9.541, -3.54, 18.487], [-10.225, -5.168, 20.06], [-6.211, -6.733, 20.062], [-6.224, -0.35, 20.059], [-2.192, -1.928, 20.065], [-6.224, -3.53, 20.067], [-4.332, -5.142, 20.494], [-8.344, -6.767, 20.489], [-0.319, -0.322, 20.497], [-4.335, -1.95, 20.484], [-8.35, -3.534, 20.487], [-9.01, -5.148, 22.052], [-5.014, -6.729, 22.087], [-5.0, -0.361, 22.066], [-9.017, -1.92, 22.072], [-5.014, -3.561, 22.083], [-6.717, -5.147, 22.75], [-10.767, -6.744, 22.758], [-2.714, -0.33, 22.721], [-6.73, -1.938, 22.723], [-2.74, -3.551, 22.76]]}, "structure_relaxed_in_r2scan": {"lattice_angstrom": [[-8.029, 0.0, 0.0], [-4.015, -8.029, 0.0], [-2.832, -3.09, 37.727]], "species": ["P", "P", "P", "P", "P", "Cr", "Cr", "Cr", "Cr", "Cr", "P", "P", "P", "P", "P", "P", "P", "Al", "Al", "Al", "Al", "As", "As", "As", "As", "Ga", "Ga", "Ga", "Ga", "As", "As", "As", "As", "Al", "Al", "Al", "Al", "As", "As", "As", "As", "Ga", "Ga", "Ga", "Ga", "As", "As", "As", "As", "Al", "Al", "Al", "Al", "As", "As", "As", "As", "Ga", "Ga", "Ga", "Ga", "As", "As", "As", "As", "Al", "Al", "Al", "Al", "As", "As", "As", "As", "Ga", "Ga", "Ga", "Ga", "As", "As", "As", "As", "Al", "Al", "Al", "Al", "P", "P", "P", "P", "Ga", "P", "Cr", "Cr", "Cr", "Cr", "Cr", "P", "P", "P", "P", "P", "P", "P", "P", "P", "P", "Cr", "Cr", "Cr", "Cr", "Cr", "P", "P", "P", "P", "P", "P", "P", "P", "P", "P", "Cr", "Cr", "Cr", "Cr", "Cr", "P", "P", "P", "P", "P"], "cartesian_positions_angstrom": [[-5.622, -3.583, -13.91], [-5.62, -0.419, -13.908], [-5.679, -6.799, -13.798], [-9.694, -5.232, -13.811], [-1.62, -2.008, -13.832], [-7.369, -5.178, -13.247], [-11.388, -6.844, -13.233], [-7.291, -2.009, -13.241], [-3.39, -0.34, -13.156], [-3.392, -3.672, -13.16], [-4.882, -2.004, -12.086], [-8.865, -6.74, -12.091], [-4.864, -5.297, -12.088], [-7.832, -3.671, -11.542], [-7.826, -0.332, -11.538], [-1.993, -0.238, -11.139], [-1.998, -3.774, -11.143], [-6.505, -2.005, -10.271], [-9.835, -5.856, -10.023], [-5.819, -6.189, -10.014], [-2.211, -2.006, -9.618], [-7.86, -5.988, -8.57], [-3.842, -6.056, -8.568], [-4.381, -2.007, -8.566], [-8.123, -2.007, -8.39], [-4.038, -0.012, -7.146], [-4.036, -4.0, -7.146], [-8.0, -4.038, -7.054], [-12.015, -8.005, -7.054], [-2.024, -4.02, -5.69], [-5.998, -4.032, -5.654], [-10.013, -8.012, -5.654], [-6.04, -8.024, -5.691], [-10.037, -6.022, -4.256], [-6.022, -6.022, -4.256], [-6.022, -2.007, -4.256], [-2.007, -2.007, -4.256], [-8.029, -6.022, -2.844], [-4.015, -6.022, -2.844], [-4.015, -2.007, -2.844], [-8.029, -2.007, -2.844], [-8.029, -4.015, -1.422], [-4.015, -4.015, -1.422], [-4.015, 0.0, -1.422], [0.0, 0.0, -1.422], [-2.007, -4.015, 0.0], [-6.022, -4.015, 0.0], [-10.037, -8.029, 0.0], [-6.022, -8.029, 0.0], [-10.037, -6.022, 1.411], [-6.022, -6.022, 1.411], [-6.022, -2.007, 1.411], [-2.007, -2.007, 1.411], [-8.029, -6.022, 2.822], [-4.015, -6.022, 2.822], [-4.015, -2.007, 2.822], [-8.029, -2.007, 2.822], [-8.029, -4.015, 4.245], [-4.015, -4.015, 4.245], [-4.015, 0.0, 4.245], [0.0, 0.0, 4.245], [-2.005, -4.016, 5.665], [-6.022, -4.028, 5.665], [-10.039, -8.048, 5.67], [-6.02, -8.05, 5.671], [-10.032, -6.029, 7.066], [-6.015, -6.04, 7.076], [-6.027, -2.03, 7.091], [-2.002, -2.024, 7.104], [-8.028, -6.06, 8.48], [-4.002, -6.015, 8.482], [-4.022, -2.033, 8.513], [-8.021, -2.046, 8.527], [-4.021, -0.023, 9.923], [-8.04, -4.091, 9.931], [-4.024, -4.032, 9.947], [-3.983, -8.02, 9.889], [-5.988, -8.006, 11.278], [-10.041, -4.096, 11.356], [-6.041, -4.085, 11.378], [-10.032, -8.023, 11.37], [-1.839, -2.01, 12.631], [-6.128, -2.042, 12.72], [-6.024, -6.088, 12.84], [-10.119, -6.06, 12.891], [-3.962, -1.983, 13.784], [-8.076, -5.89, 14.149], [-8.028, -1.925, 14.159], [-4.102, -6.342, 14.24], [-2.891, -0.047, 14.788], [-2.952, -3.6, 14.993], [-0.416, -0.301, 15.924], [-8.494, -3.45, 15.951], [-4.301, -5.074, 16.24], [-4.277, -1.96, 16.173], [-8.378, -6.66, 16.335], [-6.059, -0.316, 16.487], [-6.108, -3.458, 16.586], [-2.047, -1.869, 16.66], [-6.041, -6.701, 16.707], [-10.056, -5.106, 16.71], [-7.84, -4.971, 17.825], [-3.799, -6.796, 17.775], [-3.819, -0.353, 17.842], [-7.842, -1.881, 17.762], [-3.835, -3.438, 17.935], [-5.571, -5.0, 18.452], [-9.576, -6.761, 18.477], [-1.51, -0.308, 18.464], [-5.574, -1.914, 18.472], [-9.552, -3.441, 18.476], [-10.231, -5.106, 20.02], [-6.217, -6.676, 20.012], [-6.209, -0.302, 20.055], [-2.192, -1.871, 20.087], [-6.239, -3.471, 20.081], [-4.363, -5.083, 20.448], [-8.376, -6.713, 20.472], [-0.32, -0.268, 20.48], [-4.352, -1.902, 20.488], [-8.382, -3.475, 20.483], [-9.023, -5.098, 22.039], [-5.032, -6.662, 22.05], [-5.001, -0.296, 22.07], [-9.016, -1.858, 22.075], [-5.03, -3.526, 22.07], [-6.725, -5.099, 22.707], [-10.77, -6.683, 22.756], [-2.692, -0.242, 22.659], [-6.705, -1.919, 22.664], [-2.736, -3.5, 22.771]]}}], "notes_on_the_results": {"notes": ["the search could add or remove atoms at the chemical potentials given, as if from a reservoir, and the interface energy includes what that gained; had the two crystals been their only source, with pure elements left over or the alloy's proportions shifted, the same cells would give 1.54 J/m², or less if those elements reacted in turn", "along (001) this ordered alloy is a stack of pure planes, and the search tried only three of each face's four endings, so which parent compound's layer meets the contact, and a surplus of up to a plane, may come from that limit or from only a slight preference"]}, "run_times": ["structure search with the learned potential PET-MAD, 6 runs (108 to 198 atoms): 588 to 1,428 s each on 16 vCPUs (AMD EPYC).", "r²SCAN relaxation in our DFT code, 3 runs (131 to 198 atoms): 288 to 413 s each on 16 vCPUs (AMD EPYC).", "r²SCAN single point in our DFT code (198 atoms): 929 s on 16 vCPUs (AMD EPYC).", "r²SCAN single point in our DFT code, 2 runs (131 to 198 atoms): 194 to 274 s each on 16 vCPUs (AMD EPYC, Intel Xeon)."]}